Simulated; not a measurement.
{"formula": "Mg0.125Cu0.875WO4", "space_group": "P2/c", "property": "random alloy", "of": {"alloy": "Mg1-xCuxWO4", "x": 0.875}, "method": {"name": "r²SCAN on a special quasirandom cell of 96 atoms, at 0 K and without the entropy of mixing; the gap is HSE06's without spin–orbit coupling, from that cell's highest filled level to its lowest empty one", "program": "The DFT code, and icet 4.0 for the arrangement", "known_error": "In our tests on nine magnetic oxides of copper, HSE06's gap was always wider than the measured one, by 1.4 eV on average."}, "notes": ["The gap is that of one small arrangement, whose outermost levels may lie on a few atoms, so it can differ in a larger cell.", "In our tests two codes' mixing energies differed by up to 1.3 meV per atom, which here would be 0.07 eV in the interaction parameter.", "Without a U, r²SCAN's gap in a compound with moments on an open d shell can be several times too narrow, or missing.", "r²SCAN can choose the wrong magnetic order for an end member, or give one to a crystal that really has none.", "The cell holds only 2 Mg atoms, so it is a rough stand-in for a random alloy.", "The distances are means over each shared site's 6 nearest atoms in the structure that is given, and leave out any bond that the cell has formed since.", "The formation energy is relative to fcc Cu, hcp Mg, bcc W and O₂ molecules."], "caution": "Some of these results are doubtful; see the notes after them.", "structure": {"cell": {"a": 4.71, "b": 5.844, "c": 4.879, "beta": 92.69}, "sites": [[{"Mg": 0.125, "Cu": 0.875}, "2e", 0, 0.1597, 0.25], ["W", "2f", 0.5, 0.6738, 0.25], ["O", "4g", 0.2418, 0.1329, 0.5851], ["O", "4g", 0.2843, 0.3943, 0.0616]], "relaxed_in": "r²SCAN", "starting_structure": "one between the relaxed MgWO4 and CuWO4, both begun in the structure of MgWO4, which is a measured one from the Crystallography Open Database"}, "values": {"band_gap_eV": 3.36, "mixing_energy_meV_per_atom": 3.8, "interaction_parameter_eV_per_shared_site": 0.209, "formation_energy_eV_per_atom": -1.898, "net_spin_moment_μB_per_atom": 0.0, "mean_sizes_of_spin_moments_in_atomic_spheres_μB": {"Cu": 0.68}, "density_g_per_cm3": 7.65, "volume_Å3_per_atom": 11.09, "volume_above_vegards_law_percent": 0.6, "mean_lengths_of_the_given_structures_bonds_Å": {"Mg–O": 2.13, "Cu–O": 2.11}}, "ground_state": {"method": "r²SCAN", "program": "dft", "energy_above_hull_meV_per_atom": 8}, "notes_on_the_results": {"notes": ["The cell didn't keep the structure that is given, since it was strained by 7%, so its values are those of a distorted form.", "Among measured and predicted phases the hull is of WO3 (Pbcn), CuO (C2/c) and MgWO4 (P2/c), and lies 4 meV per atom below the end members in this structure, from which the mixing energy is taken.", "The cell's spins were started in the antiferromagnetic order that was found for CuWO4. No other start was tried, so a lower state may exist, and a real alloy's spins may be disordered. The mixing energy is taken from each end member's own lowest state, which for MgWO4 has no moments.", "The search for the arrangement kept half of the Cu atoms on the sites of each direction of spin, as a random alloy has them on average.", "The structure is the supercell's average, in MgWO4's symmetry, and the atoms lie up to 0.19 Å from its sites. A learned potential took the relaxation's first steps, and DFT finished it."]}, "run_times": {"this_property": ["r²SCAN single point, 3 runs (12 atoms): from 8 s (300 k-points) to 19 s (72 k-points, spin-polarised) on 4 vCPUs, summing to 39 s.", "r²SCAN single point (96 atoms, 48 k-points, spin-polarised): 16 min on 16 vCPUs (Intel Xeon).", "r²SCAN relaxation (12 atoms, 72 k-points, 7 steps): 10 s on 4 vCPUs (Intel Xeon 6975P-C).", "r²SCAN relaxation (96 atoms, 12 k-points, spin-polarised, 5 steps): 2.8 min on 16 vCPUs (Intel Xeon).", "r²SCAN single point with band energies, 3 runs (12 atoms, 72 k-points): from 5 s (bands at 30 k-points) to 30 s (bands at 163 k-points) on 4 vCPUs, summing to 40 s.", "r²SCAN single point with band energies, 3 runs (96 atoms, 48 k-points, spin-polarised): from 8.0 min (bands at 36 k-points) to 14 min (bands at 15 k-points) on 16 vCPUs (Intel Xeon), summing to 34 min.", "r²SCAN+SOC single point with band energies (12 atoms, 48 k-points, bands at 14 k-points): 18 s on 4 vCPUs (Intel Xeon Platinum 8488C).", "The learned potential PET-MAD, first guess at the structure, which DFT may not use (12 atoms): 11 s on 4 vCPUs (AMD EPYC).", "r²SCAN single point, 7 runs (12 atoms): from 7 s (90 k-points, light settings) to 12 s (120 k-points, spin-polarised, light settings) on 4 vCPUs (AMD EPYC), summing to 68 s.", "r²SCAN single point, 19 runs (spin-polarised): from 8 s (24 atoms, 45 k-points, light settings) to 34 s (24 atoms, 144 k-points) on 16 vCPUs (AMD EPYC), summing to 4.4 min.", "r²SCAN relaxation, 5 runs (spin-polarised): from 16 s (12 atoms, 144 k-points, 8 steps) to 83 s (24 atoms, 144 k-points, 10 steps) on 16 vCPUs (AMD EPYC), summing to 3.8 min.", "r²SCAN single point with band energies, 3 runs (24 atoms, 144 k-points, spin-polarised): from 22 s (bands at 15 k-points) to 76 s (bands at 155 k-points) on 16 vCPUs (AMD EPYC), summing to 2.2 min.", "The learned potential PET-OMat, relaxations of the shaken end members, with the choice of their supercell (96 atoms): 86 s on 4 vCPUs (Intel Xeon).", "icet and the learned potential PET-OMat, search for a special quasirandom structure, and its relaxation to start DFT from, 2 runs (96 atoms): 65 to 71 s each on 4 vCPUs.", "r²SCAN relaxation, unconverged (96 atoms, 12 k-points, spin-polarised, 7 steps): 8.3 min on 16 vCPUs (Intel Xeon).", "HSE06 single point with band energies (96 atoms, 4 k-points, bands at 3 k-points, spin-polarised): 4.0 min on 32 vCPUs (Intel Xeon).", "Together these used 22 vCPU-hours.", "Of these, the runs added for a random alloy's supercell (methods run: r²SCAN, a learned potential, HSE06) used 22 vCPU-hours.", "A calculation may also rest on runs that weren't added for it.", "Its runs, timed or not, include those on its pure end members."]}}